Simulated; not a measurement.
{"formula": "Pb2OClF", "space_group": "Cmme", "property": "refractive index and optical absorption", "method": {"name": "r²SCAN by independent particles, moved to HSE06's gap, without excitons, local fields, phonons or spin–orbit coupling", "program": "dft", "known_error": "In our tests on 54 crystals with direct gaps over 1.2 eV, it missed the refractive index measured below the gap by 3% on average, while Abbe numbers were about a quarter too high, and absorption near the edge was often only half the measured."}, "notes": ["If p, d or f levels of Pb form a band edge, spin–orbit coupling mixes them, which can shrink the spread between polarisations.", "The onsets share the error of HSE06's gap. In our tests on ten halides of Tl or Pb, HSE06 without spin–orbit coupling missed the measured gap by 0.3 eV on average, either way.", "In our tests on five halides of Tl or Pb, HSE06's gap with the coupling was 0.4 to 1.0 eV narrower than the measured one.", "The remaining notes are on the crystal's structure and ground state.", "The gap in r²SCAN is typically 20 to 30% too narrow, by our tests.", "With spin–orbit coupling a gap in r²SCAN is usually too narrow, so it needn't be nearer the real one than the gap without."], "caution": "Some of these results are doubtful; see the notes after them.", "values": {"refractive_index_at_long_wavelengths": 2.11, "electronic_permittivity": 4.45, "refractive_index_at_589_nm": 2.18, "refractive_index_at_589_nm_by_polarisation": {"along a": 2.19, "along b": 2.19, "along c": 2.16}, "birefringence_at_long_wavelengths": 0.027, "birefringence_at_589_nm": 0.033, "abbe_number": 21, "onset_of_direct_absorption_at_1_per_μm_eV": 3.7, "onset_above_band_gap_eV": 0.14, "onset_of_direct_absorption_at_10_per_μm_eV": 4.68, "direct_absorption_at_589_nm_per_μm": 0, "efficiency_of_an_ideal_solar_cell_0.5_μm_thick_by_direct_absorption_percent": 0.5}, "structure": {"cell": {"a": 5.757, "b": 12.635, "c": 5.784}, "sites": [["Pb", "8m", 0, 0.1025, 0.2204], ["O", "4a", 0.25, 0, 0], ["Cl", "4g", 0, 0.25, 0.7845], ["F", "4b", 0.25, 0, 0.5]], "relaxed_in": "r²SCAN", "starting_structure": "a measured one from the Crystallography Open Database"}, "ground_state": {"method": "r²SCAN", "program": "dft", "energy_above_hull_meV_per_atom": 0, "magnetic_order": "none"}, "notes_on_the_results": {"notes": ["Every transition is moved up by 0.52 eV, which makes the least direct gap 3.64 eV, as in HSE06. The band gap in HSE06 is 3.56 eV, and without phonons nothing is absorbed between the two.", "The transition across r²SCAN's least direct gap, at Γ, is allowed: its Kane energy 2|p|²/m is 1.89 eV, as a mean over polarisations (0.00 along a, 5.7 along b and 0.00 along c).", "Some polarisation reaches 1 per μm at 3.65 eV, and at 4.48 eV all of them do, a spread of 0.84 eV. By axis, it is first reached at 4.28 eV along a, 3.65 eV along b and 4.48 eV along c.", "Up to 11 eV, the mean ε₂, smoothed, has peaks of 7.5 at 6.3 eV and 6.3 at 8.1 eV.", "Spin–orbit coupling, which is left out, narrows the least direct gap by 0.17 eV, and may move the onsets by as much."]}, "run_times": {"this_property": ["HSE06 single point with band energies (10 atoms, 36 k-points, bands at 5 k-points): 15 s on 16 vCPUs (AMD EPYC).", "r²SCAN single point with independent-particle optics, 2 runs (10 atoms, 96 k-points): 16 s (1 k-point for the optics, 20 empty bands) and 3.8 min (41 empty bands) on 4 vCPUs (AMD EPYC).", "Together these used 20 vCPU-minutes."]}}